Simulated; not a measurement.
{"formula": "Ti2CN", "space_group": "P4/mmm", "property": "lattice thermal conductivity", "of": {"temperature_K": 600}, "method": {"name": "the phonons' Boltzmann equation with three-phonon, four-phonon and isotope scattering but none by electrons, and wave-like tunnelling between branches, on forces from r²SCAN", "program": "The DFT code, phono3py 4.13 and FourPhonon 1.3, with our own scripts for the force constants", "known_error": "In our test on six metals, against the lattice's part in published calculations that have the electrons' scattering, three came within 15% and three were about 2 to 4 times too high, and four carbides and nitrides that we checked for their high values were 4 to 9 times too high."}, "notes": ["The conductivity is the ordered model's. Scattering by disorder is left out, so the disordered alloy's may be several times lower, above all where it mixes unlike masses.", "The conductivity is a mean over directions, for the perfect lattice as it is at 0 K, whether or not that survives to this temperature.", "The force constants were fitted to the forces in 96 randomly displaced supercells, without the long-range forces of Born charges, which need a gap.", "In r²SCAN the crystal has no gap, or one of under 0.1 eV. Heat that electrons carry, which is most of a good metal's, is left out, and so is their scattering of phonons. In our test, InAs, InSb and black phosphorus, whose calculated gaps are under 0.1 eV, came within 13% of their measured conductivities. Cu, TiC and θ-TaN came within 15% of the lattice's part in published calculations that have that scattering, but W was 4 times as high. Al was about 2 to 3.5 times as high as published even without it. TiN, HfN, TaC and NbC, which were checked for their high values, were 4 to 9 times as high as published lattice parts.", "The strongest bonds set the cubic forces' share, which says little of a loosely held atom.", "The carriers' medians are weighted by the heat that each mode carries, and that of the free path needn't be the product of the other two. These medians follow whichever modes still carry the heat, so more scattering can raise them.", "Branches are counted from the lowest at each wavevector.", "The phonons' mesh has 3,757 wavevectors, and a listed mode's share of the heat is that of all its equivalent wavevectors together. The modes nearest Γ also stand for the longer waves that the mesh misses, so their shares, and those of the lowest frequencies, depend on the mesh.", "Tunnelling between branches is in the conductivity, and is left out of the shares of the heat and of the medians. Tunnelling isn't calculated again for any figure in grains, with one isotope or without four-phonon scattering.", "The grains' walls are taken to scatter every phonon.", "The heat capacity and the diffusivity too are the vibrations' alone.", "The supercells' electrons are smeared by 0.2 eV, which weakens any anomaly that comes from the Fermi surface.", "Wavevectors q are in the reciprocal axes of the conventional cell."], "caution": "The crystal's structure or ground state is in some doubt; see the notes after the results.", "structure": {"cell": {"a": 3.025, "c": 4.275}, "sites": [["Ti", "1a", 0, 0, 0], ["Ti", "1d", 0.5, 0.5, 0.5], ["C", "1b", 0, 0, 0.5], ["N", "1c", 0.5, 0.5, 0]], "relaxed_in": "r²SCAN", "starting_structure": "an ordered model of a disordered alloy, made by putting other elements into a structure from the Materials Project or the Crystallography Open Database and relaxing it with the learned potential PET-OMat"}, "values": {"conductivity_W_per_m_K": 17, "conductivity_by_axis_W_per_m_K": {"a": 17, "b": 17, "c": 17}, "isotopically_pure_conductivity_W_per_m_K": 18, "conductivity_in_100_nm_grains_W_per_m_K": 12, "lattice_thermal_diffusivity_mm2_per_s": 4.4, "isochoric_heat_capacity_MJ_per_m3_K": 3.85, "heat_carriers": {"median_free_path_nm": 28, "median_speed_km_per_s": 5.1, "median_lifetime_ps": 5.3, "percent_of_heat_capacity_that_carries_half_the_heat": 1.6}, "frequency_below_which_heat_is_carried_cm-1": {"50%": 171, "90%": 358}, "percent_of_heat_by_frequency_cm-1": {"0 to 100": 25, "100 to 200": 37, "200 to 300": 24, "300 to 400": 6, "400 to 500": 1, "500 to 600": 3, "over 600": 5}, "percent_of_heat_by_branch": {"1": 18, "2": 38, "3": 24, "4": 4, "5": 5, "6": 3, "7 to 12": 7}, "modes_that_carry_the_most_heat": [{"branch": 3, "at": "q = (1/17, 0, 1/13)", "equivalent_wavevectors": 8, "frequency_cm-1": 90, "speed_km_per_s": 9.8, "lifetime_ps": 18, "percent_of_heat": 3.7}, {"branch": 3, "at": "q = (1/17, 0, 0)", "equivalent_wavevectors": 4, "frequency_cm-1": 64, "speed_km_per_s": 9.8, "lifetime_ps": 23, "percent_of_heat": 2.8}, {"branch": 1, "at": "q = (1/17, 0, 0)", "equivalent_wavevectors": 4, "frequency_cm-1": 40, "speed_km_per_s": 6.2, "lifetime_ps": 50, "percent_of_heat": 2.4}, {"branch": 3, "at": "q = (2/17, 0, 1/13)", "equivalent_wavevectors": 8, "frequency_cm-1": 140, "speed_km_per_s": 9.2, "lifetime_ps": 11, "percent_of_heat": 1.5}, {"branch": 2, "at": "q = (1/17, 1/17, 1/13)", "equivalent_wavevectors": 8, "frequency_cm-1": 69, "speed_km_per_s": 6.1, "lifetime_ps": 20, "percent_of_heat": 1.4}, {"branch": 3, "at": "q = (1/17, 1/17, 1/13)", "equivalent_wavevectors": 8, "frequency_cm-1": 109, "speed_km_per_s": 9.4, "lifetime_ps": 6.9, "percent_of_heat": 1.1}, {"branch": 2, "at": "q = (1/17, 1/17, 0)", "equivalent_wavevectors": 4, "frequency_cm-1": 57, "speed_km_per_s": 6.1, "lifetime_ps": 28, "percent_of_heat": 1.1}, {"branch": 1, "at": "q = (1/17, 0, 1/13)", "equivalent_wavevectors": 8, "frequency_cm-1": 54, "speed_km_per_s": 5.9, "lifetime_ps": 15, "percent_of_heat": 1.1}], "heat_capacity_weighted_anharmonic_linewidth_percent_of_frequency": 1.8, "cubic_forces_at_classical_thermal_displacements_percent_of_harmonic": 14, "four_phonon_percent_of_heat_carrying_phonons_scattering": 6, "tunnelling_percent_of_conductivity": 1}, "ground_state": {"method": "r²SCAN", "program": "dft", "energy_above_hull_meV_per_atom": 6, "magnetic_order": "none"}, "notes_on_the_results": {"notes": ["The conductivity would be 8% higher without four-phonon scattering, and unchanged in the relaxation-time approximation.", "Our own correction for the longest sound waves, which phono3py's mesh samples poorly, gives 8% of the conductivity.", "A separate calculation of its harmonic spectrum, by frozen waves, found no imaginary mode at its own wavevectors.", "The remaining notes are on the crystal's structure and ground state.", "The crystal lies 6 meV per atom above another structure of this formula, one from our own calculations in space group I4_1/amd."]}, "run_times": {"this_property": ["Drawing of randomly displaced supercells: 1 s on 4 vCPUs (AMD EPYC).", "r²SCAN single point, 88 runs: from 6 s (20 atoms, 80 k-points) to 31 s (32 atoms, 144 k-points) on 16 vCPUs (AMD EPYC), summing to 18 min.", "r²SCAN single point, 12 runs (16 atoms): from 14 s (4×4×4 k-mesh) to 23 s (120 k-points) on 4 vCPUs (AMD EPYC), summing to 3.3 min.", "phono3py and FourPhonon, phonon Boltzmann transport with three-phonon scattering and randomly sampled four-phonon processes, after a fit of force constants to given forces (4 atoms, 3,757 three-phonon q-points): 2.1 min on 16 vCPUs (AMD EPYC).", "Together these used 5.7 vCPU-hours."]}}